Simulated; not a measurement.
{"material": "amorphous In₉₀Mg₁₀ oxide", "nominal_atomic_percent": {"In": 36.73, "Mg": 4.08, "O": 59.18}, "how_its_cells_were_made": "The learned potential PET-MAD-S 1.6 cooled 6 melts of about 98 atoms (starting temperature 3200 to 3400 K) at 69 to 75 K/ps, with its pressure corrected to DFT's, to 45% of their starting temperature, and then to 300 K in a few ps. VASP, in r²SCAN+rVV10 without spin, then relaxed each glass's atoms and volume at 0 K. Springs kept the hot anions from pairing. So fast a quench leaves more disorder than a real glass has, and the composition may really crystallise or unmix.", "cells": 6, "density": {"method": "The volume that VASP's r²SCAN+rVV10 gave after the learned potential's quench.", "known_error": "It was 4% from the measured density (root mean square) in 45 oxide glasses and dense films.", "g_per_cm3": 6.57}, "thermal_conductivity": {"method": "Calculated by the harmonic theory of Allen and Feldman, in r²SCAN+rVV10 without spin, by our plane-wave PAW DFT code. That relaxed each cell's atoms again at its volume, to 0.003 eV/Å, and found its force constants by perturbation theory, at 500 eV and Γ. They were interpolated to 4×4×4 wavevectors, with the long-ranged forces of the Born charges. A mode's diffusivity sums its couplings to the others by the heat flux, and we gave that sum's delta function a Gaussian's standard deviation of 1 to 1.1 meV, which is four spacings of the lower half of the modes. The modes have Bose–Einstein statistics, and the structure is frozen at every temperature. Anharmonicity, the long free paths of sound waves, any electrons' heat and a film's interfaces are left out.", "known_error": "It usually reads low, and it failed its check on films. For about 55 bulk oxide glasses at room temperature, it gave a median 0.8 of the measured value, and 0.65 to 1.1 for eight in ten. About a quarter of those were measured as diffusivities, which we multiplied by our own heat capacities. For 19 oxide and nitride films the median was 0.8 too, but that range was 0.5 to 1.6, and it predicted the changes between one laboratory's films no better than assuming none. In–Zn and In–Ga–Zn oxides read 0.45 to 0.75, and no oxide of Hf or Zr could be checked. Other temperatures are nearly unchecked, and the cold values can be much lower still, as Si₃N₄'s was at 100 K.", "numerical_tests": "In tests on three to fourteen oxide cells each, other k-points, a higher cutoff or HSE06 moved the value at 300 K by under 2%. Twice the atoms moved Al₂O₃'s by 2%, and SiO₂'s by −1 ± 8%. VASP's force constants, with our own sum, agreed within 3% in two cells.", "cautions": ["Some of these results are doubtful; see the notes after them."], "at_300_k_w_per_m_k": 0.777, "its_standard_error_over_the_cells": 0.01, "by_cell_at_300_k_w_per_m_k": {"1": 0.807, "2": 0.8, "3": 0.794, "4": 0.736, "5": 0.757, "6": 0.77}, "thermal_diffusivity_at_300_k_mm2_per_s": 0.314, "by_temperature_w_per_m_k": {"100 K": 0.438, "150 K": 0.574, "200 K": 0.668, "250 K": 0.733, "300 K": 0.777, "400 K": 0.83, "500 K": 0.859, "600 K": 0.875}, "notes_on_the_results": {"cautions": ["In cell 2, the Bragg reflections are near or over our limit for a glass, so there may be some crystalline order."]}}, "minimum_thermal_conductivity": {"method": "Cahill and Pohl's formula, for comparison, with the speeds of sound from Voigt's averages of VASP's r²SCAN+rVV10 elastic constants. For those a learned potential proposed how the ions follow a strain.", "known_error": "For about 75 oxides and nitrides, the value at 300 K was a median 1.0 times the measured one, and 0.7 to 1.6 for eight in ten. Such cells' Young's moduli average about a fifth under the measured ones, so the speeds are probably a tenth low.", "longitudinal_and_transverse_speeds_km_per_s": [5.05, 2.51], "at_300_k_w_per_m_k": 0.9, "at_high_temperature_w_per_m_k": 1.0}, "thermodynamics": {"method": "Our harmonic sums over the same r²SCAN+rVV10 modes of our DFT code, at constant volume.", "known_error": "They weren't checked against measurements. They leave out anharmonicity, expansion, the glass transition and the configurational entropy.", "heat_capacity_j_per_g_k": {"100 K": 0.168, "150 K": 0.246, "200 K": 0.305, "250 K": 0.347, "300 K": 0.376, "400 K": 0.413, "500 K": 0.433, "600 K": 0.444}, "vibrational_entropy_at_300_k_j_per_k_and_mole_of_atoms": 22.1, "zero_point_energy_mev_per_atom": 60.5}, "vibrations": {"method": "Our sums over the same harmonic r²SCAN+rVV10 modes and Allen–Feldman diffusivities of our DFT code, with the cells pooled. A participation ratio is 1 where all atoms share a mode's energy equally.", "known_error": "They weren't checked against measurements. In four cells of various glasses, VASP's wavenumbers agreed within about 5 cm⁻¹ (root mean square). So small a cell describes the lowest band poorly, and overstates a localised mode's participation ratio.", "columns": ["per cent of the modes", "their mean diffusivity in mm²/s", "per cent of the conductivity at 300 K", "their mean participation ratio at Γ", "per cent of the infrared intensity at Γ, by the Born charges of every cell"], "by_wavenumber_per_cm": {"0 to 50": [1.9, 0.913, 7.0, 0.2, 0.3], "50 to 100": [9.8, 0.475, 18.3, 0.26, 1.3], "100 to 150": [12.1, 0.417, 19.7, 0.3, 2.5], "150 to 200": [9.6, 0.366, 13.2, 0.34, 3.7], "200 to 250": [7.9, 0.233, 6.7, 0.32, 5.2], "250 to 300": [7.1, 0.168, 4.1, 0.28, 10.3], "300 to 350": [7.6, 0.215, 5.3, 0.28, 13.3], "350 to 400": [7.3, 0.245, 5.5, 0.27, 14.4], "400 to 450": [7.3, 0.277, 5.8, 0.29, 18.4], "450 to 500": [7.1, 0.278, 5.2, 0.3, 12.6], "500 to 550": [7.1, 0.234, 4.0, 0.27, 7.8], "550 to 600": [6.7, 0.209, 3.1, 0.24, 4.5], "600 to 650": [5.2, 0.145, 1.5, 0.15, 3.3], "650 to 700": [2.8, 0.084, 0.4, 0.08, 1.7], "700 to 750": [0.6, 0.021, 0.0, 0.02, 0.6]}}, "dielectric_response": {"method": "Perturbation theory in r²SCAN+rVV10 by our DFT code, on a shifted 2×2×2 mesh, with the ions' part from the harmonic modes at Γ. One soft mode can dominate that part in a cell, so these are medians over every cell.", "known_error": "These weren't themselves checked against measurements. In 356 oxide cells both constants were a median 2% above those of a method in VASP, whose static constant erred by about 25% against measured oxides. That one was 1.6 to 1.8 times too high for five of nine films with much La or Zr, and only 0.4 to 0.6 of the four highest measured constants, those of Nb₂O₅, SrTa₂O₆, LaLuO₃ and a bismuth borate.", "electronic_dielectric_constant": 4.37, "static_dielectric_constant": 15.8, "mean_born_charges_e": {"In": 3.21, "Mg": 2.03, "O": -2.14}}, "run_times": ["r²SCAN+rVV10 relaxation, perturbation theory with a field and Allen–Feldman sums in our DFT code, 6 runs (98 atoms): 639 to 699 s each on 16 vCPUs (AMD EPYC)."]}